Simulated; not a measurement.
{"formula": "FeTe2", "space_group": "Pnnm", "property": "lattice thermal conductivity", "of": {"temperature_K": 600}, "method": {"name": "the phonons' Boltzmann equation with three-phonon, four-phonon and isotope scattering, and wave-like tunnelling between branches, on forces from r²SCAN", "program": "The DFT code, phono3py 4.13 and FourPhonon 1.3, with our own scripts for the force constants", "known_error": "In our test of r²SCAN near 300 K on 44 crystals that are bonded in three dimensions, it lay typically 13% above single crystals' measured values and 50% above polycrystals', and one in ten was off by a factor of 2."}, "notes": ["The conductivity is a mean over directions, for the perfect lattice as it is at 0 K, whether or not that survives to this temperature.", "The force constants were fitted to the forces in 156 randomly displaced supercells, with Born charges found by perturbation theory with r²SCAN.", "The strongest bonds set the cubic forces' share, which says little of a loosely held atom.", "The carriers' medians are weighted by the heat that each mode carries, and that of the free path needn't be the product of the other two. These medians follow whichever modes still carry the heat, so more scattering can raise them.", "Branches are counted from the lowest at each wavevector.", "The phonons' mesh has 2,431 wavevectors, and a listed mode's share of the heat is that of all its equivalent wavevectors together. The modes nearest Γ also stand for the longer waves that the mesh misses, so their shares, and those of the lowest frequencies, depend on the mesh.", "Tunnelling between branches is in the conductivity, and is left out of the shares of the heat and of the medians.", "The grains' walls are taken to scatter every phonon. The values by axis within one grain have the bulk crystal's tunnelling.", "Wavevectors q are in the reciprocal axes of the conventional cell.", "The values leave out spin–orbit coupling."], "caution": "The crystal's structure or ground state is in some doubt; see the notes after the results.", "structure": {"cell": {"a": 5.246, "b": 6.246, "c": 3.88}, "sites": [["Fe", "2a", 0, 0, 0], ["Te", "4g", 0.2241, 0.363, 0]], "relaxed_in": "r²SCAN", "starting_structure": "a calculated one from the Materials Project"}, "values": {"conductivity_W_per_m_K": 9.0, "conductivity_by_axis_W_per_m_K": {"a": 9.5, "b": 8.6, "c": 8.9}, "isotopically_pure_conductivity_W_per_m_K": 9.3, "conductivity_in_100_nm_grains_W_per_m_K": 6.1, "conductivity_by_axis_within_one_100_nm_grain_W_per_m_K": {"a": 6.4, "b": 5.8, "c": 6.1}, "frequency_below_which_heat_is_carried_in_100_nm_grains_cm-1": {"50%": 85, "90%": 152}, "percent_of_heat_by_the_lowest_three_branches_in_100_nm_grains": 71, "lattice_thermal_diffusivity_mm2_per_s": 4.7, "isochoric_heat_capacity_MJ_per_m3_K": 1.92, "heat_carriers": {"median_free_path_nm": 42, "median_speed_km_per_s": 2.6, "median_lifetime_ps": 16, "percent_of_heat_capacity_that_carries_half_the_heat": 2.8}, "frequency_below_which_heat_is_carried_cm-1": {"50%": 73, "90%": 142}, "percent_of_heat_by_frequency_cm-1": {"0 to 20": 3, "20 to 40": 15, "40 to 60": 18, "60 to 80": 21, "80 to 100": 18, "100 to 120": 8, "120 to 140": 6, "140 to 160": 5, "160 to 180": 3, "over 180": 2}, "percent_of_heat_by_branch": {"1": 32, "2": 22, "3": 25, "4": 5, "5": 3, "6": 2, "7 to 18": 11}, "modes_that_carry_the_most_heat": [{"branch": 3, "at": "q = (1/13, 0, 0)", "equivalent_wavevectors": 2, "frequency_cm-1": 24, "speed_km_per_s": 4.8, "lifetime_ps": 160, "percent_of_heat": 2.1}, {"branch": 3, "at": "q = (1/13, 1/11, 1/17)", "equivalent_wavevectors": 8, "frequency_cm-1": 43, "speed_km_per_s": 4.9, "lifetime_ps": 28, "percent_of_heat": 1.1}, {"branch": 3, "at": "q = (0, 1/11, 1/17)", "equivalent_wavevectors": 4, "frequency_cm-1": 33, "speed_km_per_s": 4.7, "lifetime_ps": 52, "percent_of_heat": 1.1}, {"branch": 3, "at": "q = (0, 0, 1/17)", "equivalent_wavevectors": 2, "frequency_cm-1": 25, "speed_km_per_s": 4.8, "lifetime_ps": 80, "percent_of_heat": 1.1}, {"branch": 1, "at": "q = (1/13, 1/11, 1/17)", "equivalent_wavevectors": 8, "frequency_cm-1": 24, "speed_km_per_s": 2.9, "lifetime_ps": 74, "percent_of_heat": 1.1}, {"branch": 1, "at": "q = (1/13, 0, 1/17)", "equivalent_wavevectors": 4, "frequency_cm-1": 19, "speed_km_per_s": 2.7, "lifetime_ps": 120, "percent_of_heat": 0.9}, {"branch": 3, "at": "q = (1/13, 0, 1/17)", "equivalent_wavevectors": 4, "frequency_cm-1": 36, "speed_km_per_s": 5.0, "lifetime_ps": 31, "percent_of_heat": 0.8}, {"branch": 1, "at": "q = (0, 1/11, 0)", "equivalent_wavevectors": 2, "frequency_cm-1": 13, "speed_km_per_s": 2.7, "lifetime_ps": 190, "percent_of_heat": 0.7}], "heat_capacity_weighted_anharmonic_linewidth_percent_of_frequency": 1.0, "cubic_forces_at_classical_thermal_displacements_percent_of_harmonic": 17, "four_phonon_percent_of_heat_carrying_phonons_scattering": 6, "tunnelling_percent_of_conductivity": 1}, "ground_state": {"method": "r²SCAN", "program": "dft", "energy_above_hull_meV_per_atom": 25, "magnetic_order": "none"}, "notes_on_the_results": {"notes": ["The conductivity would be 8% higher without four-phonon scattering, and 3% lower in the relaxation-time approximation.", "Our own correction for the longest sound waves, which phono3py's mesh samples poorly, gives 6% of the conductivity.", "By the fitted force constants, the lowest optical mode at Γ is 116 cm⁻¹, moving the atoms mostly along c, with 82% of its kinetic energy on Te and 18% on Fe; and the lowest mode of the waves that double the cell, at q = (0, 1/2, 0), is 71 cm⁻¹, moving the atoms mostly along c, with 82% of its kinetic energy on Te and 18% on Fe.", "A separate calculation of its harmonic spectrum, by frozen waves, found no imaginary mode at its own wavevectors.", "The remaining notes are on the crystal's structure and ground state.", "In r²SCAN, a gap as narrow as this crystal's is often half the real one, or less."]}, "run_times": {"this_property": ["Drawing of randomly displaced supercells: 1 s on 4 vCPUs (Intel Xeon).", "r²SCAN single point, 142 runs: from 15 s (24 atoms, 2×2×2 k-mesh) to 55 s (24 atoms, 20 k-points) on 4 vCPUs (AMD EPYC), summing to 67 min.", "r²SCAN single point, 18 runs: from 11 s (30 atoms, 15 k-points) to 28 s (30 atoms, 3×3×3 k-mesh) on 16 vCPUs (AMD EPYC), summing to 4.5 min.", "r²SCAN DFPT permittivity and Born charges with their ground state (6 atoms, 200 k-points, further k-points of its own for the field's response): 18 s on 16 vCPUs (AMD EPYC).", "phono3py and FourPhonon, phonon Boltzmann transport with three-phonon scattering and randomly sampled four-phonon processes, after a fit of force constants to given forces (6 atoms, 2,431 three-phonon q-points): 4.7 min on 16 vCPUs (Intel Xeon).", "Together these used 7.0 vCPU-hours."]}}